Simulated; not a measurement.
{"formula": "InSe", "space_group": "R3m", "property": "a calculation that gave no result", "of": {"calculation": "the electrons' response", "settings": {"functional": "hse06"}}, "method": {"name": "the electrons' response in HSE06, for the crystal as relaxed in r²SCAN+rVV10", "program": "dft"}, "caution": "The crystal's structure or ground state is in some doubt; see the notes after the results.", "structure": {"cell": {"a": 4.019, "c": 25.252}, "sites": [["In", "3a", 0, 0, 0], ["In", "3a", 0, 0, 0.1103], ["Se", "3a", 0, 0, 0.2832], ["Se", "3a", 0, 0, 0.4938]], "relaxed_in": "r²SCAN+rVV10", "starting_structure": "a calculated one from the Materials Project"}, "ground_state": {"method": "r²SCAN+rVV10", "program": "dft", "energy_above_hull_meV_per_atom": 0, "magnetic_order": "none"}, "notes_on_the_results": {"notes": ["It was stopped before it finished.", "The remaining notes are on the crystal's structure and ground state.", "At its size, the gap in r²SCAN+rVV10 is typically 20 to 40% too narrow, by our tests, and can be under half the real one."]}, "run_times": {"this_calculation": ["HSE06 single point (4 atoms, 100 k-points): 5.8 min on 16 vCPUs (Intel Xeon).", "HSE06 DFPT permittivity and Born charges with their ground state (4 atoms, 100 k-points): 10 min on 16 vCPUs (Intel Xeon).", "HSE06 DFPT permittivity and Born charges with their ground state, unfinished (4 atoms, 392 k-points): 5.0 h on 16 vCPUs (AMD EPYC).", "Together these used 84 vCPU-hours."]}}